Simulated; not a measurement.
{"material": "Zr₃Cu₄Si₂ on SiGe(110)", "family": "metallic compounds on silicon and germanium", "design": {"semiconductor": "SiGe", "face": "(110)", "contact": "Zr3Cu4Si2"}, "name": "Zr₃Cu₄Si₂ on SiGe(110)", "semiconductor": "SiGe", "semiconductor_face": "(110)", "contact": "Zr3Cu4Si2", "contact_structure": "relaxed from COD 1539121", "contact_space_group": "P-62m", "spin": "none, so any magnetic order is left out", "terminating_element": null, "segregated_element": null, "method": "Periodic cells of alternating semiconductor and contact, each with two interfaces and its own orientation of the contact, which takes the strain. The learned potential PET-MAD chose each cell's endings and arrangement. Our DFT code then relaxed all but the semiconductor's middle in r²SCAN (PAW, 480 eV). A barrier joins r²SCAN's Fermi level to the bulk's HSE06 band edges through the electrostatic potential in that middle, with spin–orbit coupling in the valence edge. It and the interface energy are means of the cell's two interfaces. The interface energy is against the bulk semiconductor and the strained contact, whose strain energy is the learned potential's, at the chemical potentials given, which are in the middle of any range that is left free, and against the pure element for any added atoms. That with no reservoir has each cell at the potentials that favour it least, of those that the two crystals allow. A relaxation has settled once its forces are under 0.12 eV/Å and the next step promises under 0.03 eV, or once they are under 0.35 eV/Å and two steps have gained under 0.03 eV.", "check_against_measurements": {"summary": "This method failed its comparison with measurements on such contacts. Against published barriers of 12 compound contacts on Si and Ge, half of them sputtered nitrides and most with one reading, it was 0.30 eV off (root mean square). The difference between two contacts was 0.36 eV off, which is worse than the 0.26 eV of predicting none, and had the right sign in only 7 of 18 pairs that differ by 0.2 eV or more. Three of the nitrides, including the worst miss, had an amorphous layer at the interface, which the calculation lacks, but it fails without them too. SiGe and interface energies are unchecked. So these values are this method's, and aren't known to be a real contact's.", "properties": {}}, "notes": ["with one cell, the barrier is that of the arrangement found, and another search could give a different one", "every interface is clean and at 0 K; the search lets the outer 3 to 4 Å of each crystal mix, which for a reactive metal can take up most or all of the contact, as that may be only 11 Å thick", "the search is short and can miss the lowest arrangement, and the barriers have no image lowering or band bending", "the k-mesh is shifted to leave out the zone's centre, so states at a band's very edge aren't sampled; a negative barrier means that the Fermi level lies in the band, and its size is rough", "VASP supplied the band edges' small steps from the k-mesh to the true extrema, and the spin–orbit shift", "SiGe is an ordered crystal, which stands for the alloy with equal parts"], "electron_barrier_eV": 0.37, "hole_barrier_eV": 0.66, "hse06_band_gap_eV": 1.03, "interface_energy_J_per_m2": 0.71, "interface_energy_with_no_reservoir_J_per_m2": 1.05, "values_are": "means over the cells", "cells_without_a_result": 0, "barrier_standard_error_eV": 0.14, "barrier_standard_error_is": "from the 0.14 eV by which such a contact's cells usually scatter", "chemical_potentials_against_the_elements_eV": {"Si": 0.01, "Ge": 0.01, "Zr": -0.86, "Cu": -0.64}, "cells": [{"contact_face": "(11-20)", "contact_strains_percent": [1.1, -1.7], "area_angstrom2": 87.0, "formula": "Cu33Ge51Si67Zr29", "electron_barrier_eV": 0.37, "hole_barrier_eV": 0.66, "interface_energy_J_per_m2": 0.71, "rough_electron_barriers_at_the_semiconductors_upper_and_lower_faces_from_the_field_in_its_middle_eV": [0.31, 0.43], "k_mesh": [4, 2, 1], "largest_force_eV_per_angstrom": 0.115, "relaxation_settled": true, "thickest_mixed_layer_angstrom": 0.5, "contact_atoms": 78, "contact_atoms_over_3.6_angstrom_from_the_semiconductors": 51, "structure_from_the_learned_potential": {"lattice_angstrom": [[7.841, 0.0, 0.0], [0.0, 11.089, 0.0], [-1.962, 0.904, 38.482]], "species": ["Cu", "Cu", "Cu", "Cu", "Cu", "Cu", "Si", "Si", "Cu", "Cu", "Si", "Si", "Zr", "Zr", "Zr", "Zr", "Cu", "Zr", "Zr", "Cu", "Ge", "Ge", "Si", "Si", "Si", "Si", "Zr", "Ge", "Ge", "Si", "Si", "Ge", "Ge", "Ge", "Ge", "Si", "Si", "Si", "Si", "Ge", "Ge", "Si", "Si", "Ge", "Ge", "Si", "Si", "Si", "Si", "Ge", "Ge", "Ge", "Ge", "Si", "Si", "Si", "Si", "Ge", "Ge", "Ge", "Ge", "Si", "Si", "Si", "Si", "Ge", "Ge", "Ge", "Ge", "Si", "Si", "Si", "Si", "Ge", "Ge", "Ge", "Ge", "Si", "Si", "Si", "Si", "Ge", "Ge", "Ge", "Ge", "Si", "Si", "Si", "Si", "Ge", "Ge", "Ge", "Ge", "Si", "Si", "Si", "Si", "Ge", "Ge", "Ge", "Ge", "Ge", "Ge", "Ge", "Ge", "Si", "Si", "Si", "Si", "Si", "Si", "Ge", "Si", "Ge", "Ge", "Si", "Ge", "Si", "Si", "Ge", "Ge", "Ge", "Si", "Zr", "Zr", "Zr", "Zr", "Cu", "Cu", "Cu", "Cu", "Cu", "Si", "Cu", "Si", "Cu", "Si", "Si", "Zr", "Zr", "Zr", "Zr", "Zr", "Zr", "Cu", "Cu", "Cu", "Cu", "Cu", "Cu", "Si", "Si", "Si", "Si", "Cu", "Cu", "Zr", "Zr", "Zr", "Zr", "Zr", "Zr", "Cu", "Cu", "Cu", "Cu", "Cu", "Cu", "Si", "Si", "Si", "Si", "Cu", "Cu", "Zr", "Zr", "Zr", "Zr", "Zr", "Zr"], "cartesian_positions_angstrom": [[3.928, 3.049, -16.431], [0.009, 3.049, -16.416], [0.008, 7.188, -15.666], [3.93, 7.189, -15.657], [0.008, 9.97, -15.632], [3.928, 9.968, -15.626], [3.926, 4.925, -14.931], [0.007, 4.954, -14.93], [5.885, 8.504, -14.912], [1.973, 8.499, -14.913], [3.925, 1.229, -14.812], [0.007, 1.236, -14.767], [5.912, 3.125, -14.154], [1.944, 3.126, -14.152], [1.938, 10.81, -13.582], [5.919, 10.818, -13.579], [0.008, 8.338, -13.441], [5.854, 6.211, -13.457], [2.001, 6.208, -13.45], [3.928, 8.432, -13.399], [3.932, 4.293, -12.38], [0.005, 4.421, -12.376], [5.883, 8.482, -11.992], [1.973, 8.482, -11.99], [5.091, 1.803, -11.881], [2.756, 1.79, -11.882], [0.006, 1.657, -11.875], [3.929, 10.333, -11.735], [0.008, 9.996, -11.634], [3.932, 5.482, -10.153], [0.011, 5.527, -10.148], [5.881, 6.951, -10.038], [1.985, 6.951, -10.037], [5.872, 1.4, -9.596], [1.978, 1.398, -9.595], [0.003, 11.102, -9.542], [3.926, 11.076, -9.501], [5.885, 8.208, -7.915], [1.967, 8.209, -7.916], [3.927, 4.273, -7.968], [0.006, 4.289, -7.971], [5.893, 2.909, -7.799], [1.958, 2.909, -7.8], [0.006, 9.586, -7.732], [3.927, 9.565, -7.724], [0.002, 0.009, -5.864], [0.002, 5.538, -5.908], [3.923, 0.001, -5.868], [3.923, 5.544, -5.912], [5.89, 6.911, -5.889], [5.883, 1.415, -5.893], [1.959, 6.912, -5.889], [1.966, 1.415, -5.894], [1.96, 2.772, -3.921], [1.96, 8.317, -3.921], [5.881, 2.772, -3.921], [5.881, 8.317, -3.921], [0.0, 9.703, -3.921], [0.0, 4.158, -3.921], [3.921, 9.703, -3.921], [3.921, 4.158, -3.921], [3.921, 5.545, -1.96], [3.921, 0.0, -1.96], [0.0, 5.545, -1.96], [0.0, 0.0, -1.96], [1.96, 1.386, -1.96], [1.96, 6.931, -1.96], [5.881, 1.386, -1.96], [5.881, 6.931, -1.96], [5.881, 8.317, 0.0], [5.881, 2.772, 0.0], [1.96, 8.317, 0.0], [1.96, 2.772, 0.0], [3.921, 4.158, 0.0], [3.921, 9.703, 0.0], [0.0, 4.158, 0.0], [0.0, 9.703, 0.0], [0.0, 0.0, 1.96], [0.0, 5.545, 1.96], [3.921, 0.0, 1.96], [3.921, 5.545, 1.96], [5.881, 6.931, 1.96], [5.881, 1.386, 1.96], [1.96, 6.931, 1.96], [1.96, 1.386, 1.96], [1.96, 2.772, 3.921], [1.96, 8.317, 3.921], [5.881, 2.772, 3.921], [5.881, 8.317, 3.921], [0.0, 9.703, 3.921], [0.0, 4.158, 3.921], [3.921, 9.703, 3.921], [3.921, 4.158, 3.921], [3.912, 5.564, 5.881], [3.926, 0.01, 5.841], [0.001, 5.57, 5.88], [-0.014, 0.011, 5.845], [1.961, 1.381, 5.872], [1.96, 6.964, 5.977], [5.875, 1.381, 5.871], [5.875, 6.941, 5.919], [7.799, 9.674, 7.746], [3.951, 9.686, 7.746], [7.82, 4.092, 7.759], [3.942, 4.136, 7.8], [1.97, 2.768, 7.836], [5.87, 2.725, 7.856], [5.869, 8.253, 7.954], [1.959, 8.4, 7.999], [7.758, 11.074, 9.661], [4.019, 11.088, 9.662], [1.96, 1.326, 9.745], [4.164, 5.344, 9.844], [7.552, 5.281, 9.853], [5.89, 1.521, 9.932], [5.836, 7.082, 10.034], [1.967, 8.194, 10.442], [1.992, 5.365, 10.858], [1.906, 3.11, 11.465], [4.182, 9.538, 11.492], [7.578, 9.526, 11.493], [4.664, 3.822, 11.654], [7.24, 3.902, 11.844], [0.014, 6.947, 12.102], [3.913, 6.959, 12.117], [0.08, 1.156, 12.15], [3.819, 1.168, 12.155], [1.959, 9.615, 12.54], [1.955, 5.332, 13.333], [5.9, 5.309, 13.437], [5.909, 2.66, 13.534], [1.964, 2.589, 13.699], [5.876, 0.347, 13.917], [3.9, 4.0, 13.998], [5.884, 7.604, 14.015], [0.04, 4.0, 14.087], [1.96, 7.674, 14.064], [1.958, 0.293, 14.113], [7.763, 9.539, 14.445], [4.0, 9.539, 14.445], [3.921, 6.264, 15.414], [0.008, 6.29, 15.431], [3.96, 1.679, 15.45], [7.806, 1.656, 15.464], [5.875, 3.984, 15.715], [1.98, 4.009, 15.704], [5.882, 8.148, 16.42], [1.969, 8.166, 16.432], [5.881, 10.893, 16.418], [1.966, 10.881, 16.46], [5.882, 5.829, 17.282], [1.966, 5.839, 17.279], [5.881, 2.145, 17.326], [1.965, 2.136, 17.282], [3.932, 9.529, 17.15], [-0.003, 9.528, 17.149], [3.918, 3.987, 17.879], [0.011, 3.987, 17.867], [3.927, 7.285, 18.547], [0.001, 7.282, 18.55], [3.918, 0.683, 18.569], [0.011, 0.685, 18.571], [5.886, 9.527, 18.812], [1.964, 9.53, 18.798], [5.888, 2.6, 19.7], [1.968, 2.597, 19.68], [5.887, 5.35, 19.672], [1.967, 5.353, 19.669], [5.884, 0.288, 20.448], [1.964, 0.284, 20.458], [5.884, 7.675, 20.433], [1.964, 7.682, 20.43], [3.929, 3.966, 20.48], [0.006, 3.966, 20.473], [3.927, 9.526, 20.991], [0.003, 9.527, 20.99], [3.93, 1.7, 21.777], [-0.0, 1.7, 21.776], [3.922, 6.252, 21.731], [0.01, 6.252, 21.731]]}, "structure_relaxed_in_r2scan": {"lattice_angstrom": [[7.841, 0.0, 0.0], [0.0, 11.089, 0.0], [-1.961, 0.899, 38.488]], "species": ["Cu", "Cu", "Cu", "Cu", "Cu", "Cu", "Si", "Si", "Cu", "Cu", "Si", "Si", "Zr", "Zr", "Zr", "Zr", "Cu", "Zr", "Zr", "Cu", "Ge", "Ge", "Si", "Si", "Si", "Si", "Zr", "Ge", "Ge", "Si", "Si", "Ge", "Ge", "Ge", "Ge", "Si", "Si", "Si", "Si", "Ge", "Ge", "Si", "Si", "Ge", "Ge", "Si", "Si", "Si", "Si", "Ge", "Ge", "Ge", "Ge", "Si", "Si", "Si", "Si", "Ge", "Ge", "Ge", "Ge", "Si", "Si", "Si", "Si", "Ge", "Ge", "Ge", "Ge", "Si", "Si", "Si", "Si", "Ge", "Ge", "Ge", "Ge", "Si", "Si", "Si", "Si", "Ge", "Ge", "Ge", "Ge", "Si", "Si", "Si", "Si", "Ge", "Ge", "Ge", "Ge", "Si", "Si", "Si", "Si", "Ge", "Ge", "Ge", "Ge", "Ge", "Ge", "Ge", "Ge", "Si", "Si", "Si", "Si", "Si", "Si", "Ge", "Si", "Ge", "Ge", "Si", "Ge", "Si", "Si", "Ge", "Ge", "Ge", "Si", "Zr", "Zr", "Zr", "Zr", "Cu", "Cu", "Cu", "Cu", "Cu", "Si", "Cu", "Si", "Cu", "Si", "Si", "Zr", "Zr", "Zr", "Zr", "Zr", "Zr", "Cu", "Cu", "Cu", "Cu", "Cu", "Cu", "Si", "Si", "Si", "Si", "Cu", "Cu", "Zr", "Zr", "Zr", "Zr", "Zr", "Zr", "Cu", "Cu", "Cu", "Cu", "Cu", "Cu", "Si", "Si", "Si", "Si", "Cu", "Cu", "Zr", "Zr", "Zr", "Zr", "Zr", "Zr"], "cartesian_positions_angstrom": [[3.923, 3.041, -16.414], [0.006, 3.055, -16.423], [0.004, 7.193, -15.669], [3.924, 7.187, -15.647], [0.004, 9.957, -15.644], [3.925, 9.978, -15.626], [3.925, 4.927, -14.931], [0.005, 4.953, -14.928], [5.869, 8.49, -14.937], [1.98, 8.491, -14.937], [3.925, 1.231, -14.751], [0.004, 1.232, -14.755], [5.917, 3.118, -14.128], [1.933, 3.118, -14.128], [1.918, 10.752, -13.606], [5.932, 10.749, -13.606], [0.004, 8.314, -13.422], [5.855, 6.244, -13.456], [1.993, 6.244, -13.458], [3.924, 8.431, -13.329], [3.922, 4.374, -12.428], [0.004, 4.437, -12.404], [5.909, 8.48, -11.929], [1.94, 8.48, -11.93], [5.109, 1.728, -11.953], [2.741, 1.728, -11.951], [0.003, 1.692, -11.882], [3.925, 10.384, -11.752], [0.005, 10.046, -11.637], [3.925, 5.505, -10.157], [0.004, 5.514, -10.129], [5.884, 6.955, -9.999], [1.966, 6.955, -10.0], [5.869, 1.403, -9.628], [1.978, 1.403, -9.627], [0.003, 11.104, -9.519], [3.923, 11.079, -9.51], [5.881, 8.209, -7.884], [1.965, 8.209, -7.884], [3.923, 4.27, -7.974], [0.002, 4.283, -7.959], [5.889, 2.904, -7.818], [1.956, 2.904, -7.818], [0.003, 9.582, -7.725], [3.923, 9.571, -7.731], [0.002, 0.012, -5.863], [0.001, 5.536, -5.897], [3.922, 0.002, -5.871], [3.922, 5.537, -5.91], [5.887, 6.902, -5.872], [5.881, 1.418, -5.904], [1.958, 6.902, -5.872], [1.964, 1.418, -5.904], [1.96, 2.772, -3.921], [1.96, 8.317, -3.921], [5.881, 2.772, -3.921], [5.881, 8.317, -3.921], [0.0, 9.703, -3.921], [0.0, 4.158, -3.921], [3.921, 9.703, -3.921], [3.921, 4.158, -3.921], [3.921, 5.545, -1.96], [3.921, 0.0, -1.96], [0.0, 5.545, -1.96], [0.0, 0.0, -1.96], [1.96, 1.386, -1.96], [1.96, 6.931, -1.96], [5.881, 1.386, -1.96], [5.881, 6.931, -1.96], [5.881, 8.317, 0.0], [5.881, 2.772, 0.0], [1.96, 8.317, 0.0], [1.96, 2.772, 0.0], [3.921, 4.158, 0.0], [3.921, 9.703, 0.0], [0.0, 4.158, 0.0], [0.0, 9.703, 0.0], [0.0, 0.0, 1.96], [0.0, 5.545, 1.96], [3.921, 0.0, 1.96], [3.921, 5.545, 1.96], [5.881, 6.931, 1.96], [5.881, 1.386, 1.96], [1.96, 6.931, 1.96], [1.96, 1.386, 1.96], [1.96, 2.772, 3.921], [1.96, 8.317, 3.921], [5.881, 2.772, 3.921], [5.881, 8.317, 3.921], [0.0, 9.703, 3.921], [0.0, 4.158, 3.921], [3.921, 9.703, 3.921], [3.921, 4.158, 3.921], [3.915, 5.545, 5.885], [3.928, 0.018, 5.832], [-0.0, 5.549, 5.883], [-0.015, 0.019, 5.836], [1.96, 1.388, 5.878], [1.96, 6.94, 5.97], [5.875, 1.393, 5.874], [5.876, 6.925, 5.918], [7.808, 9.66, 7.714], [3.938, 9.671, 7.716], [7.819, 4.084, 7.773], [3.937, 4.124, 7.812], [1.966, 2.75, 7.862], [5.869, 2.708, 7.879], [5.869, 8.249, 7.944], [1.957, 8.376, 7.976], [7.726, 11.032, 9.63], [4.032, 11.044, 9.634], [1.953, 1.292, 9.764], [4.174, 5.391, 9.817], [7.56, 5.35, 9.823], [5.883, 1.479, 9.937], [5.842, 7.136, 10.067], [1.957, 8.207, 10.449], [1.982, 5.408, 10.848], [1.928, 3.143, 11.443], [4.146, 9.486, 11.432], [7.612, 9.482, 11.434], [4.644, 3.871, 11.68], [7.265, 3.925, 11.847], [0.006, 6.917, 12.108], [3.92, 6.925, 12.12], [0.06, 1.181, 12.134], [3.847, 1.182, 12.14], [1.959, 9.661, 12.534], [1.958, 5.341, 13.348], [5.901, 5.313, 13.418], [5.911, 2.666, 13.502], [1.964, 2.6, 13.66], [5.879, 0.373, 13.949], [3.908, 3.998, 13.995], [5.884, 7.616, 14.023], [0.028, 4.003, 14.077], [1.96, 7.702, 14.069], [1.962, 0.319, 14.116], [7.738, 9.56, 14.403], [4.024, 9.557, 14.402], [3.913, 6.278, 15.408], [0.012, 6.305, 15.426], [3.942, 1.696, 15.455], [7.828, 1.68, 15.464], [5.871, 3.987, 15.721], [1.975, 4.008, 15.709], [5.879, 8.153, 16.425], [1.967, 8.175, 16.442], [5.882, 10.917, 16.43], [1.965, 10.899, 16.477], [5.882, 5.834, 17.281], [1.967, 5.842, 17.287], [5.883, 2.154, 17.321], [1.966, 2.148, 17.306], [3.933, 9.54, 17.128], [-0.007, 9.539, 17.125], [3.917, 3.998, 17.897], [0.012, 3.998, 17.884], [3.928, 7.295, 18.552], [-0.001, 7.293, 18.554], [3.924, 0.689, 18.571], [0.005, 0.69, 18.573], [5.884, 9.534, 18.805], [1.963, 9.535, 18.804], [5.884, 2.599, 19.7], [1.965, 2.596, 19.695], [5.884, 5.36, 19.666], [1.964, 5.366, 19.669], [5.884, 0.292, 20.459], [1.964, 0.286, 20.467], [5.884, 7.683, 20.443], [1.964, 7.694, 20.443], [3.923, 3.966, 20.492], [0.005, 3.966, 20.484], [3.927, 9.538, 20.974], [-0.0, 9.538, 20.973], [3.922, 1.703, 21.79], [0.005, 1.704, 21.789], [3.916, 6.249, 21.74], [0.012, 6.248, 21.739]]}}], "notes_on_the_results": {"notes": ["the search could add or remove atoms at the chemical potentials given, as if from a reservoir, and the interface energy includes what that gained; had the two crystals been their only source, with pure elements left over, the same cells would give 1.05 J/m², or less if those elements reacted in turn"]}, "run_times": ["structure search with the learned potential PET-MAD (180 atoms): 991 s on 16 vCPUs (AMD EPYC).", "r²SCAN relaxation in our DFT code (180 atoms): 232 s on 16 vCPUs (AMD EPYC).", "r²SCAN single point in our DFT code (180 atoms): 802 s on 16 vCPUs (AMD EPYC)."]}